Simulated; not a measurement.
{"formula": "ZrCo2Ga3", "space_group": "P6/mmm", "property": "relaxed structure and formation energy", "method": {"name": "r²SCAN", "program": "dft", "known_error": "On magnetic metals in our tests, it missed measured formation enthalpies by 0.08 eV per atom and volumes by 2% on average. Its competing phases and elements may have used any of our builds. Put on one zero, their energies agreed within 0.13 meV per atom in nine of ten, but about one magnetic run in fifty ended in another state."}, "notes": ["A learned potential took the relaxation's first steps, and DFT finished it. No distortion of lower symmetry was looked for, except any that an order of spins or orbitals brings, so the crystal may be unstable against one.", "The hull is built from a list of measured and predicted phases of these elements, in the same method. Most of those were relaxed by a learned potential and then loosely by DFT, which in a few left the potential's cell as it was.", "In our tests the cohesive energies of 22 transition metals missed by 0.4 eV per atom on average, and a compound carries its elements' errors in proportion.", "The states at the Fermi level are averaged over about 0.1 eV.", "The formation energy is relative to ω-Zr (lower in r²SCAN than its usual form), ferromagnetic fcc Co (lower in r²SCAN than its usual form) and α-Ga.", "Our list of phases has no other structure of this formula, so none was compared.", "r²SCAN puts the magnetic metals Cr, Fe and Co too low in energy beside many of their compounds, so one that has been made can seem unstable, most of all where that element is among its competing phases. In our tests, the formation energies of CoSb, Co₂P, Zr₂Co, HfCo₂, FeGe, FeSi and Cr₃Si lay about 0.1 to 0.2 eV per atom above measured ones, but those of Pt's alloys with Cr or Fe (CrPt₃, FePt, FePt₃ and Fe₃Pt) lay about as far below."], "caution": "Some of these results are doubtful; see the notes after them.", "values": {"formation_energy_eV_per_atom": -0.331, "energy_above_hull_meV_per_atom": 76, "cohesive_energy_eV_per_atom": 4.27, "band_gap_eV": 0.0, "states_at_fermi_level_per_eV_per_atom": 0.34, "unenhanced_sommerfeld_coefficient_mJ_per_K2_per_mol_of_atoms": 0.8, "density_g_per_cm3": 8.1, "volume_Å3_per_atom": 14.29, "magnetic_order": "antiferromagnetic", "kind_of_order_is_decided_in_this_method": true, "net_moment_μB_per_formula_unit": 0.0, "dimensions_of_bonding": 3, "is_polar": false, "nearest_neighbours_Å": {"Co–Ga": 2.44, "Zr–Co": 2.9}, "neighbours": {"Zr": "6 Co at 2.90 Å and 12 Ga at 3.19 Å", "Co": "6 Ga at 2.44 Å, 3 Co at 2.90 Å and 3 Zr at 2.90 Å", "Ga": "4 Co at 2.44 Å, 4 Ga at 2.51 Å and 4 Zr at 3.19 Å [icosahedron]"}, "shortest_distances_of_other_pairs_Å": {"Zr–Zr": 3.92}, "lowest_mixture_of_other_formulas": [{"formula": "ZrCoGa2", "space_group": "I4mm", "share_of_atoms": 0.489, "formation_energy_eV_per_atom": -0.514, "structure_is_from": "the Materials Project"}, {"formula": "ZrCo6Ga6", "space_group": "Immm", "share_of_atoms": 0.433, "formation_energy_eV_per_atom": -0.286, "structure_is_from": "Alexandria"}, {"formula": "ZrCoGa5", "space_group": "P4/mmm", "share_of_atoms": 0.078, "formation_energy_eV_per_atom": -0.412, "structure_is_from": "the Materials Project"}], "energy_above_that_mixture_meV_per_atom": 76}, "structure": {"cell": {"a": 5.027, "c": 3.918}, "sites": [["Zr", "1a", 0, 0, 0], ["Co", "2c", "1/3", "2/3", 0], ["Ga", "3g", 0.5, 0, 0.5]], "relaxed_in": "r²SCAN", "before_relaxation": {"source": "a calculated one from the Alexandria database", "space_group": "P6/mmm", "cell": {"a": 5.075, "c": 3.944}, "sites": [["Zr", "1a", 0, 0, 0], ["Co", "2c", "1/3", "2/3", 0], ["Ga", "3g", 0.5, 0, 0.5]]}}, "notes_on_the_results": {"notes": ["DFT often gives a metal weak moments that the real one lacks, so this one's may not be real."]}, "run_times": {"relaxation_and_ground_state": ["The learned potential PET-OMat, first guess at the structure, which DFT may not use (6 atoms): 11 s on 4 vCPUs (AMD EPYC).", "r²SCAN single point, 10 runs: from 6 s (6 atoms, 150 k-points, spin-polarised) to 29 s (12 atoms, 320 k-points, spin-polarised, light settings) on 4 vCPUs (AMD EPYC), summing to 2.3 min.", "r²SCAN single point, 5 runs (12 atoms, spin-polarised): from 13 s (384 k-points, light settings) to 19 s (700 k-points) on 16 vCPUs (AMD EPYC), summing to 75 s.", "r²SCAN relaxation, 2 runs (6 atoms, 640 k-points, 5 steps): 13 to 14 s each on 4 vCPUs (AMD EPYC).", "r²SCAN relaxation (12 atoms, 700 k-points, spin-polarised, 5 steps): 30 s on 16 vCPUs (AMD EPYC).", "r²SCAN single point with band energies (12 atoms, 700 k-points, bands at 228 k-points, spin-polarised): 37 s on 16 vCPUs (AMD EPYC).", "Together these used 50 vCPU-minutes."]}}